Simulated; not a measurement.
{"formula": "CaRu2P2", "space_group": "I4/mmm", "property": "phonon spectrum", "method": {"name": "harmonic phonons by finite displacements in r²SCAN", "program": "The DFT code for the forces and phonopy 4.13 for the interpolation, with our own scripts for the force constants and sums", "known_error": "In our tests on crystals that r²SCAN makes metals without moments, the entropy at 298 K was typically 2% from the measured one and at worst 13% too low (13 crystals), the highest optical frequency at Γ, without any longitudinal shift, typically 4% and at worst 14% (14), and the zone's boundary wasn't tested."}, "notes": ["The force constants are from frozen waves at 10 distinct wavevectors, on a superlattice that is at least 11 Å across.", "The electrons are smeared by 0.15 eV, which weakens any anomaly that comes from the Fermi surface.", "The sums over the modes are given whether or not the crystal survives to each temperature, and leave out anharmonicity, thermal expansion and the electrons' part.", "The k-points can move a metal's low modes far: in our tests a denser mesh raised one by half in one metal, and made a large imaginary one real in another.", "An instability that the Fermi surface causes between the calculated wavevectors could be missed, as could a weak one to a uniform strain.", "The Debye temperature is that of a Debye spectrum with the same mean frequency, and can lie far from the usual one, which rests on the sound waves.", "The dispersion's lines are in the reciprocal axes of the conventional cell, and run from Γ up to the wave that doubles the primitive cell. A point with * is interpolated, which is least sure for the lowest branches, and can make a real mode imaginary.", "Wavevectors q are in the reciprocal axes of the conventional cell."], "structure": {"cell": {"a": 4.046, "c": 9.884}, "sites": [["Ca", "2a", 0, 0, 0], ["Ru", "4d", 0, 0.5, 0.25], ["P", "4e", 0, 0, 0.365]], "relaxed_in": "r²SCAN", "starting_structure": "a calculated one from the Materials Project"}, "values": {"has_imaginary_modes": false, "highest_frequency_cm-1": 417, "optical_frequencies_at_gamma_cm-1": [159, 159, 159, 215, 230, 230, 335, 339, 339, 360, 360, 380], "frequencies_at_zone_boundary_cm-1": {"q = (0, 0, 1)": [76, 78, 78, 149, 149, 165, 209, 220, 220, 321, 321, 356, 361, 361, 372], "q = (1/2, 0, 1/2)": [89, 115, 148, 172, 180, 189, 195, 227, 230, 319, 336, 348, 350, 376, 392], "q = (1/2, 1/2, 0)": [114, 139, 166, 171, 180, 180, 190, 207, 226, 329, 340, 340, 351, 400, 417]}, "dispersion_cm-1": {"(ζ, 0, 0)": {"ζ = 0": [0, 0, 0, 159, 159, 159, 215, 230, 230, 335, 339, 339, 360, 360, 380], "ζ = 1/4*": [71, 92, 122, 148, 164, 180, 206, 219, 246, 327, 333, 346, 355, 372, 383], "ζ = 1/2": [82, 129, 145, 182, 183, 183, 194, 229, 230, 320, 335, 348, 351, 375, 392], "ζ = 3/4*": [54, 122, 136, 150, 163, 170, 208, 209, 238, 325, 334, 347, 356, 365, 378], "ζ = 1": [76, 78, 78, 149, 149, 165, 209, 220, 220, 321, 321, 356, 361, 361, 372]}, "(ζ, ζ, 0)": {"ζ = 0": [0, 0, 0, 159, 159, 159, 215, 230, 230, 335, 339, 339, 360, 360, 380], "ζ = 1/8*": [49, 56, 103, 148, 165, 169, 210, 232, 235, 329, 336, 341, 362, 363, 384], "ζ = 1/4": [92, 104, 139, 166, 177, 177, 200, 229, 233, 323, 326, 344, 360, 379, 400], "ζ = 3/8*": [117, 125, 155, 164, 181, 193, 199, 204, 229, 325, 332, 342, 354, 404, 405], "ζ = 1/2": [114, 139, 166, 171, 180, 180, 190, 207, 226, 329, 340, 340, 351, 400, 417]}, "(0, 0, ζ)": {"ζ = 0": [0, 0, 0, 159, 159, 159, 215, 230, 230, 335, 339, 339, 360, 360, 380], "ζ = 1/4*": [27, 27, 32, 158, 158, 160, 214, 230, 230, 337, 337, 337, 361, 361, 381], "ζ = 1/2": [52, 52, 57, 154, 154, 161, 213, 227, 227, 331, 331, 342, 361, 361, 380], "ζ = 3/4*": [70, 70, 72, 150, 150, 164, 210, 222, 222, 324, 324, 351, 361, 361, 376], "ζ = 1": [76, 78, 78, 149, 149, 165, 209, 220, 220, 321, 321, 356, 361, 361, 372]}}, "density_of_states": {"bin_width_cm-1": 25, "percent_of_modes": [0, 0, 3, 3, 5, 6, 14, 10, 11, 7, 0, 0, 5, 16, 10, 7, 3]}, "mean_frequency_cm-1": 242, "mean_frequency_by_element_cm-1": {"Ca": 174, "Ru": 197, "P": 321}, "debye_temperature_of_the_mean_frequency_K": 464, "widest_gap_cm-1": 72, "branch_groups": [{"branches": 9, "range_cm-1": [0, 246], "kinetic_energy_percent": {"Ru": 54, "Ca": 33, "P": 13}}, {"branches": 6, "range_cm-1": [318, 417], "kinetic_energy_percent": {"P": 81, "Ru": 18}}], "zero_point_energy_meV_per_atom": 45.0, "vibrational_free_energy_meV_per_atom": {"50 K": 45, "100 K": 43, "200 K": 31, "298 K": 9, "600 K": -98, "1000 K": -298}, "vibrational_entropy_J_per_K_mol_atoms": {"50 K": 1.5, "100 K": 6.4, "200 K": 17.0, "298 K": 25.3, "600 K": 41.6, "1000 K": 54.0}, "isochoric_heat_capacity_J_per_K_mol_atoms": {"50 K": 3.7, "100 K": 11.1, "200 K": 19.1, "298 K": 22.0, "600 K": 24.1, "1000 K": 24.7}, "isochoric_specific_heat_at_298_K_J_per_g_K": 0.361, "mean_on_site_force_constant_N_per_m": {"Ca": 75, "Ru": 273, "P": 201}, "rms_displacement_along_one_axis_at_298_K_Å": {"Ca": 0.089, "Ru": 0.064, "P": 0.072}, "rms_displacement_along_one_axis_at_0_K_Å": {"Ca": 0.051, "Ru": 0.033, "P": 0.045}, "rms_displacement_by_axis_at_298_K_Å": {"Ca": {"c": 0.078, "perpendicular to c": 0.093}, "Ru": {"c": 0.084, "perpendicular to c": 0.052}, "P": {"c": 0.087, "perpendicular to c": 0.063}}}, "ground_state": {"method": "r²SCAN", "program": "dft", "energy_above_hull_meV_per_atom": 0, "magnetic_order": "none"}, "notes_on_the_results": {"notes": ["The zone's boundary is listed only where a wave doubles the cell. The softest mode there has 75% of its kinetic energy on Ru and 25% on P, and moves the atoms mostly along c."]}, "run_times": {"this_property": ["r²SCAN single point (5 atoms, 1,152 k-points): 10 s on 4 vCPUs (AMD EPYC).", "r²SCAN single point, 35 runs: from 14 s (5 atoms, 1,152 k-points) to 61 s (20 atoms, 288 k-points) on 16 vCPUs (AMD EPYC), summing to 21 min.", "phonopy, phonon spectrum and thermal properties from given force constants (5 atoms): 2 s on 4 vCPUs (AMD EPYC).", "phonopy, phonon density of states from given force constants (5 atoms): 2 s on 4 vCPUs (AMD EPYC).", "phonopy, phonon dispersion from given force constants (5 atoms): 2 s on 4 vCPUs (AMD EPYC).", "Together these used 5.6 vCPU-hours."]}}